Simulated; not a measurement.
{"formula": "RbCrP2Se6S", "space_group": "C2", "property": "effective masses", "method": {"name": "r²SCAN+rVV10 without spin–orbit coupling or phonons, as the bare bands' conductivity masses, averaged over each edge's carriers at 300 K", "program": "The DFT code and BoltzTraP2 26.3.1", "known_error": "We have no test on magnets, whose masses depend strongly on the functional."}, "notes": ["A carrier's mass is the harmonic mean over directions.", "The distance to the next band is the least at one k-point, among the states within 0.1 eV of the edge.", "The moments are held in their order, which a real crystal may have lost at 300 K. Another order, even of nearly the same energy, can halve or double a heavy mass.", "The remaining notes are on the crystal's structure and ground state.", "Without a U, the gap in r²SCAN+rVV10 of a compound with moments on an open d shell can be several times too narrow.", "r²SCAN+rVV10 can choose the wrong magnetic order, or give one to a crystal that really has none."], "structure": {"cell": {"a": 8.91, "b": 10.176, "c": 6.601, "beta": 98.9}, "sites": [["Rb", "2a", 0, 0, 0], ["Cr", "2b", 0, 0.5597, 0.5], ["P", "4c", 0.1981, 0.2131, 0.5748], ["Se", "4c", 0.1466, 0.3898, 0.7371], ["Se", "4c", 0.1591, 0.5812, 0.2168], ["Se", "4c", 0.1835, 0.73, 0.69], ["S", "2b", 0, 0.0913, 0.5]], "relaxed_in": "r²SCAN+rVV10", "starting_structure": "a calculated one from the Open Quantum Materials Database"}, "values": {"electron_mass_mₑ": 2.1, "electron_masses_by_direction_mₑ": {"at 2° from the normal to the bc plane": 1.7, "along b": 1.8, "at 2° from c": 3.4}, "electron_density_of_states_mass_mₑ": 3.8, "effective_density_of_conduction_states_at_300_K_per_cm3": 1.8e+20, "distance_to_the_next_conduction_band_of_its_spin_eV": 0.0, "hole_mass_mₑ": 2.7, "hole_masses_by_direction_mₑ": {"along [101]": 1.1, "at 18° from [10−1]": 7.3, "along b": 32}, "hole_density_of_states_mass_mₑ": 3.9, "effective_density_of_valence_states_at_300_K_per_cm3": 1.9e+20, "distance_to_the_next_valence_band_of_its_spin_eV": 0.08}, "ground_state": {"method": "r²SCAN+rVV10", "program": "dft", "energy_above_hull_meV_per_atom": 4, "magnetic_order": "antiferromagnetic"}, "notes_on_the_results": {"notes": ["The magnetic cell is twice as large as the crystal's primitive cell. That folds the bands, so the next band can be the same one, brought from another wavevector."]}, "run_times": {"this_property": ["r²SCAN+rVV10 single point with band energies, 7 runs (22 atoms, 72 k-points, spin-polarised): from 38 s (bands at 1 k-point) to 6.5 min (bands at 320 k-points) on 16 vCPUs, summing to 22 min.", "BoltzTraP2, band interpolation and Boltzmann transport (22 atoms, 20 bands, 527 irreducible k-points): 15 s on 4 vCPUs (Intel Xeon).", "Together these used 6.0 vCPU-hours."]}}